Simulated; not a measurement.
{"formula": "Sm2Co(SO4)2(TeO3)2", "space_group": "P-1", "property": "lattice thermal conductivity", "of": {"temperature_K": 600}, "method": {"name": "the phonons' Boltzmann equation with three-phonon, four-phonon and isotope scattering but none by spins, and wave-like tunnelling between branches, on forces from r²SCAN+U", "program": "Our DFT code, phono3py 4.13 and FourPhonon 1.3, with our own scripts for the force constants", "known_error": "In our tests near 300 K, some in PBEsol, crystals that were too anharmonic for this method or had imaginary modes came out at 0.3 to 4 times the measured value."}, "notes": ["The crystal is taken as perfectly ordered, and any mixing of its elements on one kind of site, as in a solid solution, would usually lower the conductivity, and greatly if their masses differ widely.", "The forces are those of the ferromagnetic state that was calculated, at 0 K. Heat that the spins carry is left out, and so is their scattering of phonons. That scattering would lower the lattice's part, above all where the spins are disordered. In our test at 300 K, MnF₂, MnO and MnTe, and NiO and Fe₂O₃ with a U, came out at 0.7 to 1.4 times their measured conductivities, but Cr₂O₃ at 3.4 times.", "An element's sites are numbered in the order in which the structure lists them.", "Wavevectors q are in the reciprocal axes of the conventional cell.", "Our tests of these vibrations against measurement had no crystal with a partly filled 4f shell in the core.", "The values leave out spin–orbit coupling.", "The remaining notes are on the crystal's structure and ground state.", "Sm is calculated as trivalent, with its 4f electrons held in the core, so their moment and levels are left out. Its PAW file is pslibrary's, regenerated with an added f projector that was set by agreement with VASP.", "Sm's empty 4f level may really lie below the conduction band, and narrow the gap.", "VASP's runs for spin–orbit coupling didn't start from the ground state's filling of the orbitals, and with a U they may have ended in others.", "In our tests on oxides, the gap in r²SCAN with a U missed measured ones by 0.5 eV on average, and was about as often too wide as too narrow.", "The ground state's values with spin–orbit coupling are our DFT code's without it, plus the changes that VASP finds in r²SCAN+U, since our DFT code can't add it with our PAW files that hold 4f electrons in the core.", "r²SCAN+U can choose the wrong magnetic order, or give one to a crystal that really has none."], "caution": "Some of these results are doubtful; see the notes after them.", "structure": {"cell": {"a": 5.333, "b": 7.908, "c": 8.184, "alpha": 64.69, "beta": 72.67, "gamma": 86.44}, "sites": [["Sm", "2i", 0.0861, 0.2503, 0.5179], ["Co", "1a", 0, 0, 0], ["Te", "2i", 0.4808, 0.7313, 0.1572], ["S", "2i", 0.2239, 0.7528, 0.7519], ["O", "2i", 0.0791, 0.5945, 0.7616], ["O", "2i", 0.1234, 0.778, 0.9273], ["O", "2i", 0.1789, 0.9213, 0.5875], ["O", "2i", 0.2524, 0.9234, 0.1646], ["O", "2i", 0.2535, 0.5655, 0.3926], ["O", "2i", 0.2798, 0.1913, 0.7556], ["O", "2i", 0.4928, 0.2752, 0.2827]], "relaxed_in": "r²SCAN+U (U = 2.3 eV on Co)", "starting_structure": "a calculated one from the Materials Project"}, "values": {"conductivity_W_per_m_K": null}, "ground_state": {"method": "r²SCAN+U", "program": "our DFT code", "energy_above_hull_meV_per_atom": 0, "magnetic_order_without_4f_moments": "ferromagnetic", "kind_of_order_is_decided_in_this_method": false}, "notes_on_the_results": {"notes": ["Those differ slightly, which adds to the error of any difference between the runs, and can by itself fail a check.", "The conductivity isn't settled, since the calculation gives its phonons a mean width of 12.5% of their frequencies, which is too wide for the method, whose limit is 8%. That width may be the method's error, since the crystal has stiff bonds, with phonons up to 1218 cm⁻¹, and where such bonds swing, as in a molecular ion, this method can overstate four-phonon scattering. Without four-phonon scattering, whose calculated rates are unsure once they are so high, the mean width would be 3.7%. The fitted force constants give no imaginary phonon.", "The solution itself came to 0.85 W/(m K), as a mean over directions. That and the figures below may be far off, and count as no values. In our tests, crystals that were too anharmonic mostly came out at 0.4 to 0.9 times their measured conductivities, but CuI at 4 times. The force constants were fitted to the forces in 142 randomly displaced supercells, with Born charges found by perturbation theory in our DFT code with PBEsol+U, on the crystal as relaxed in that, with a U of 3.32 eV on Co.", "By direction, the solution came to 1.04 W/(m K) along a, 0.75 along b and 0.73 along c, and its principal values are 0.72, 0.78 and 1.06. The lowest lies 21° from c.", "The heat capacity is 2.61 MJ/(m³ K). In displacements as large as classical thermal motion's, the cubic forces are 19% of the harmonic ones. The strongest bonds set that figure, which says little of a loosely held atom. Over all the modes, most of which carry little heat, the phonons' widths are on average 12.5% of their frequencies, and would be 3.7% without four-phonon scattering. Four-phonon collisions make 52% of the scattering of those that carry the heat.", "Half of the heat is carried by phonons below 45 cm⁻¹, and nine tenths below 466, in a spectrum that reaches 1218 and whose widest gap runs from 780 to 987. Half is carried by free paths of over 2.9 nm, in modes that hold 0.75% of the heat capacity. Half is carried by phonons that are faster than 2.3 km/s, and half by those that live longer than 1.1 ps. These medians follow whichever modes still carry the heat, so more scattering can raise them.", "By frequency, in steps of 100 cm⁻¹ from zero, the shares of the heat are 67, 10, 8, 3, 3, 1 and 3%, with 5% above 700. By branch, counted from the lowest at each wavevector, the first 6 carry 24, 30, 9, 2, 1 and 1%, and the other 57 together 33%.", "These are the 8 modes with the largest shares of the heat on this mesh of 315 wavevectors, each with its number of equivalent wavevectors, its frequency, speed and lifetime, and their joint share: branch 2 at q = (1/9, 0, 0), ×2, 20 cm⁻¹, 2.8 km/s, 11 ps, 3.5%; branch 2 at q = (1/9, 0, 1/5), ×2, 21 cm⁻¹, 2.9 km/s, 7.8 ps, 3.0%; branch 1 at q = (0, 0, 1/5), ×2, 24 cm⁻¹, 2.6 km/s, 9.0 ps, 2.9%; branch 1 at q = (0, 1/7, 0), ×2, 7 cm⁻¹, 3.0 km/s, 6.9 ps, 2.3%; branch 2 at q = (1/9, −1/7, 0), ×2, 27 cm⁻¹, 2.7 km/s, 8.1 ps, 2.2%; branch 2 at q = (1/9, 1/7, 1/5), ×2, 24 cm⁻¹, 2.5 km/s, 6.3 ps, 1.9%; branch 2 at q = (0, 1/7, 0), ×2, 16 cm⁻¹, 2.6 km/s, 7.2 ps, 1.8%; branch 1 at q = (0, 1/7, 1/5), ×2, 17 cm⁻¹, 2.1 km/s, 6.9 ps, 1.4%. The modes nearest Γ also stand for the longer waves that the mesh misses, so their shares, and those of the lowest frequencies, depend on the mesh. The four-phonon rates are sampled at random, so the lifetime and share of a mode that is scattered mostly that way can be far off.", "It would be 93% higher without four-phonon scattering, the same with one isotope of each element, and the same by relaxation times, which treat every collision as resisting the flow. Tunnelling between modes gives 57% of it, or 0.49 W/(m K), which is left out of the shares of the heat above. Our own correction for the longest sound waves, which phono3py's mesh samples poorly, gives 6% of the conductivity. In grains of 100 nm, whose walls scatter every phonon, it is 0.83 W/(m K), or 98% as much. That includes 0.49 W/(m K) of tunnelling, which was calculated again with the walls' scattering added to the modes' widths. Of the heat in those grains, tunnelling aside, half is carried below 46 cm⁻¹ and nine tenths below 483, and the lowest three branches carry 60%. With tunnelling, the conductivity within such a grain is 1.00 W/(m K) along a, 0.73 along b and 0.71 along c. Tunnelling isn't calculated again for the mean values without four-phonon scattering and with one isotope of each element, but is held at 0.49 W/(m K).", "By the fitted force constants, the lowest optical mode at Γ is 58 cm⁻¹, with 54% of its kinetic energy on O (25% on O1 and 24% on O7) and 28% on Sm; and the lowest mode of the waves that double the cell, at q = (0, 1/2, 0), is 17 cm⁻¹, moving the atoms mostly along a, with 33% of its kinetic energy on O (10% on O1), 33% on Sm, 19% on Te and 11% on S. Under 40 cm⁻¹ the fit can be off by tens of cm⁻¹, and can hide a weak instability. A mode can be low because its atoms are heavy, so these shares needn't show which atom is held most loosely.", "At 600 K its phonons are strongly damped. Heat then also shifts their frequencies, which is left out, and can change the value by a third or more. The widths and the four-phonon share may be too high, and the conductivity too low, since the crystal has stiff bonds, with phonons up to 1218 cm⁻¹, and where such bonds swing, as in a molecular ion, this method can overstate four-phonon scattering. The 4f levels of Sm, which scatter phonons and hold heat in a real crystal, are left out.", "A separate calculation of its harmonic spectrum, by frozen waves, found no imaginary mode at its own wavevectors.", "The remaining notes are on the crystal's structure and ground state.", "The magnetic order is undecided, since the lowest states are too close to rank with confidence.", "The gap depends on the order: in r²SCAN+U and on the same k-points, another state, with opposed spins and no net moment, has a gap that is 0.08 eV wider."]}, "run_times": {"this_property": ["Drawing of randomly displaced supercells: 2 s on 4 vCPUs (AMD EPYC).", "Our DFT code, r²SCAN+U single point, 145 runs (spin-polarised): from 19 s (63 atoms, 4 k-points) to 7.7 min (105 atoms, 6 k-points) on 16 vCPUs, summing to 3.3 h.", "Our DFT code, r²SCAN+U single point, with its SCF unconverged (105 atoms, 4 k-points, spin-polarised): 11 min on 16 vCPUs (AMD EPYC).", "Our DFT code, r²SCAN+U single point (105 atoms, 4 k-points, spin-polarised): 25 min on 32 vCPUs (AMD EPYC).", "Our DFT code, PBEsol+U single point, 3 runs (21 atoms, spin-polarised): from 17 s to 1.8 min (both of those: 45 k-points) on 16 vCPUs (AMD EPYC), summing to 3.1 min.", "Our DFT code, PBEsol+U single point, 2 runs (21 atoms, 24 k-points, spin-polarised, light settings): 21 to 33 s each on 4 vCPUs (AMD EPYC).", "Our DFT code, PBEsol+U search for the lowest filling of the orbitals, 2 runs (21 atoms, 12 k-points, spin-polarised, light settings): 20 to 81 s each on 4 vCPUs (AMD EPYC).", "Our DFT code, PBEsol+U relaxation (21 atoms, 45 k-points, spin-polarised, 15 steps): 4.0 min on 16 vCPUs (AMD EPYC).", "Our DFT code, PBEsol+U single point with band energies, 3 runs (21 atoms, 140 k-points, spin-polarised): from 42 s (bands at 15 k-points) to 64 s (bands at 152 k-points) on 16 vCPUs (AMD EPYC), summing to 2.6 min.", "Our DFT code, PBEsol+U DFPT permittivity and Born charges with their ground state (21 atoms, 45 k-points, spin-polarised): 3.3 min on 16 vCPUs (AMD EPYC).", "phono3py and FourPhonon, phonon Boltzmann transport with three-phonon scattering and randomly sampled four-phonon processes, after a fit of force constants to given forces (21 atoms, 315 three-phonon q-points): 19 min on 16 vCPUs (AMD EPYC).", "Together these used 77 vCPU-hours."]}}